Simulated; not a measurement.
{"formula": "Ca4Ag2Sn", "space_group": "R-3m", "property": "electric field gradients and quadrupole couplings", "method": {"name": "r²SCAN", "program": "dft", "known_error": "In our tests on 74 crystals, 83 quadrupole couplings of various elements lay typically 10% from the measured ones, and within 25% four times in five, though small ones can be far off."}, "notes": ["The gradients are for atoms at rest. Vzz is the tensor's principal value of largest size. A coupling is the size of eQVzz/h, for the isotope's tabulated quadrupole moment Q (Stone, IAEA, INDC(NDS)-0833, 2021). A site's number counts its element's sites in the structure's order.", "Spin–orbit coupling is left out, which can move the gradients at and beside Sn. In our tests it moved some heavy elements' by next to nothing, and Bi's in Bi₂Se₃ by over half."], "caution": "Some of these results are doubtful; see the notes after them.", "values": {"sites": {"Ca1": {"Vzz_1e21_V_per_m2": -2.28, "asymmetry": 0.0, "Vzz_axis": "along c (along its bonds to Ag and Sn)", "isotope": "43Ca", "quadrupole_coupling_size_MHz": 2.25, "highest_NQR_line_MHz": 0.481}, "Ca2": {"Vzz_1e21_V_per_m2": 1.68, "asymmetry": 0.0, "Vzz_axis": "along c (towards a neighbouring Ag)", "isotope": "43Ca", "quadrupole_coupling_size_MHz": 1.65, "highest_NQR_line_MHz": 0.354}, "Ag": {"Vzz_1e21_V_per_m2": -1.46, "asymmetry": 0.0}, "Sn": {"Vzz_1e21_V_per_m2": -0.63, "asymmetry": 0.0}}}, "structure": {"cell": {"a": 5.24, "c": 25.544}, "sites": [["Ca", "6c", 0, 0, 0.1273], ["Ca", "6c", 0, 0, 0.3795], ["Ag", "6c", 0, 0, 0.2509], ["Sn", "3a", 0, 0, 0]], "relaxed_in": "r²SCAN", "starting_structure": "a calculated one from the Alexandria database"}, "ground_state": {"method": "r²SCAN", "program": "dft", "energy_above_hull_meV_per_atom": 105, "magnetic_order": "none"}, "notes_on_the_results": {"notes": ["At Ag and Sn, a coarser mesh of k-points may change the gradient by up to a quarter, or by 0.04 × 10²¹ V/m² where it is small."]}, "run_times": {"this_property": ["r²SCAN single point with electric field gradients (7 atoms, 2,048 k-points): 11 s on 16 vCPUs (AMD EPYC).", "r²SCAN single point with electric field gradients (7 atoms, 864 k-points): 15 s on 4 vCPUs (AMD EPYC).", "Together these used 3.9 vCPU-minutes."]}}